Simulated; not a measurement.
{"formula": "Na2HgPdF8", "space_group": "P2/m", "property": "electric field gradients and quadrupole couplings", "method": {"name": "r²SCAN", "program": "dft", "known_error": "These runs use's own PAW data, which differ from the ground state's."}, "notes": ["The gradients are for atoms at rest. Vzz is the tensor's principal value of largest size. A coupling is the size of eQVzz/h, for the isotope's tabulated quadrupole moment Q (Stone, IAEA, INDC(NDS)-0833, 2021). A site's number counts its element's sites in the structure's order.", "Spin–orbit coupling is left out, which can move the gradients at and beside Hg. In our tests it moved some heavy elements' by next to nothing, and Bi's in Bi₂Se₃ by over half.", "We haven't compared a gradient at Hg with measurement, so the known error doesn't cover it.", "The remaining notes are on the crystal's structure and ground state.", "In our tests on compounds of Rh, Ir, Pd, Pt or Au with oxygen or a halogen, the gap in r²SCAN was typically 30 to 50% narrower than HSE06's, which may itself be too wide."], "values": {"sites": {"Na": {"Vzz_1e21_V_per_m2": -0.53, "asymmetry": 0.2, "isotope": "23Na", "quadrupole_coupling_size_MHz": 1.33, "highest_NQR_line_MHz": 0.669}, "Hg": {"Vzz_1e21_V_per_m2": -43.3, "asymmetry": 0.71, "Vzz_axis": "towards a neighbouring F", "isotope": "201Hg", "quadrupole_coupling_size_MHz": 405, "highest_NQR_line_MHz": 219}, "Pd": {"Vzz_1e21_V_per_m2": null}, "F1": {"Vzz_1e21_V_per_m2": 15.0, "asymmetry": 0.05}, "F2": {"Vzz_1e21_V_per_m2": 22.1, "asymmetry": 0.12}, "F3": {"Vzz_1e21_V_per_m2": 21.1, "asymmetry": 0.18}}}, "structure": {"cell": {"a": 4.926, "b": 7.209, "c": 4.905, "beta": 93.05}, "sites": [["Na", "2i", 0, 0.258, 0], ["Hg", "1g", 0.5, 0, 0.5], ["Pd", "1h", 0.5, 0.5, 0.5], ["F", "2m", 0.1913, 0, 0.2085], ["F", "2n", 0.1978, 0.5, 0.2388], ["F", "4o", 0.3339, 0.3061, 0.7011]], "relaxed_in": "r²SCAN", "starting_structure": "a calculated one from the Alexandria database"}, "ground_state": {"method": "r²SCAN", "program": "dft", "energy_above_hull_meV_per_atom": 22, "magnetic_order": "none"}, "notes_on_the_results": {"notes": ["In 10²¹ V/m², Vzz comes out as −2.59 (asymmetry 0.54) at Pd. That isn't given as a value, since it's what is left of large parts that cancel, on which our codes have disagreed."]}, "run_times": {"this_property": ["r²SCAN single point with electric field gradients (12 atoms, 216 k-points): 34 s on 4 vCPUs (Intel Xeon)."]}}